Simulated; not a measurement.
{"formula": "Pb2ZrTiO6", "space_group": "R3m", "property": "a dopant's or impurity's charge states, levels and formation energy", "of": {"defect": "Ba on Pb's site", "site": ["Pb", "3a", 0, 0, 0.4975]}, "series": ["Guests on Pb's site in Pb2ZrTiO6 (R3m)", "Ba on Pb's site in different crystals"], "results": {"r²SCAN": {"method": {"name": "r²SCAN supercell at one k-point, searched from several starting structures in PBEsol, corrected for its size, and set against HSE06's band edges", "program": "VASP 6.6.1 for the supercells and the alignment of the band edges, and our DFT code for the host's permittivities, gap in HSE06 and competing phases, with our own scripts for the search, the relaxations and the size correction", "known_error": "As it's run here, against 16 measured levels of s and p elements on a site (12 in Si or Ge), this method was 0.09 eV off on average, or 7% of the gap (34% at worst), where guessing mid-gap is 31% off. That passed our mark. It gave no value for 2 more. The tests of the method as it's run here weren't blind: the calculation, and our rules for which values count, were refined after results on those cases had been seen, though nothing was fitted to them. Formation energies were checked only for 8 interstitial 3d metals in Si, and were 0.43 eV (16%) from measured ones on average, and mostly too low.", "formation_energies": "They are VASP's, and aren't shifted to our DFT code's, since no repeat in that code gave one. Only one of the host's elements is set by our DFT code's formation energy of the host. VASP's PAW files here are lighter, and on 247 binary compounds such files' formation energies differed from our DFT code's by 2% on average, but by up to 0.6 eV an ion in oxides."}, "values": {"stable_charges": null, "transition_levels": null, "formation_energy_with_fermi_level_at_valence_band_top_eV": null, "formation_energy_with_fermi_level_in_mid_gap_eV": null}}, "HSE06": {"method": {"name": "HSE06 supercell at one k-point, with the atoms relaxed from where r²SCAN left them after a search in PBEsol, and corrected for its size", "program": "Our DFT code, after the semilocal runs in VASP 6.6.1, with our own scripts for the search, the relaxations and the size correction", "known_error": "As it's run here, against 18 measured levels of s and p elements on a site (13 in Si or Ge), this method was 0.08 eV off on average, or 9% of the gap (36% at worst), and mostly too high, where guessing mid-gap is 32% off. That passed our mark. The tests of the method as it's run here weren't blind: the calculation, and our rules for which values count, were refined after results on those cases had been seen, though nothing was fitted to them."}, "values": {"stable_charges": null, "transition_levels": null}}, "DD-RSH-CAM": {"method": {"name": "DD-RSH-CAM supercell at one k-point, with the atoms relaxed from where r²SCAN left them after a search in PBEsol, and corrected for its size", "program": "Our DFT code, after the semilocal runs in VASP 6.6.1, with our own scripts for the search, the relaxations and the size correction", "known_error": "As it's run here, against 16 measured levels of s and p elements on a site (13 in Si or Ge), this method was 0.10 eV off on average, or 10% of the gap (42% at worst), and mostly too high, where guessing mid-gap is 31% off. That passed our mark. It gave no value for 2 more. The tests of the method as it's run here weren't blind: the calculation, and our rules for which values count, were refined after results on those cases had been seen, though nothing was fitted to them."}, "values": {"stable_charges": null, "transition_levels": null}}}, "agreement": "No functional gave this defect settled charges or levels, so there are none to compare.", "explaining_quantities": {"about": "These are for the first supercell, and the charges that came out stable, except those whose energy is only an estimate. Each functional relaxes from the last one's structure, and stops once it's predicted to gain under 8 meV more (16 in r²SCAN, after its first step), so distances may be a few hundredths of an Å off its own minimum, or still the last one's. One k-point can split bonds that should be equal, by as much as 6% for a soft centre in a narrow gap, and so a splitting of that size doesn't show a real distortion. A guest's move off its site may be false too. Orbitals are Kohn–Sham ones at the supercell's one k-point, which misses the band edges, and count from that functional's own valence-band top with no correction for the cell's charge, so they aren't transition levels. The nearest atoms needn't all be bonded.", "host_band_edges_on_r²SCAN's_structure_with_the_mean_potentials_aligned": {"r²SCAN": {"valence_band_top_eV": 0.0, "conduction_band_bottom_eV": 2.99}, "HSE06": {"valence_band_top_eV": -0.43, "conduction_band_bottom_eV": 3.45}}, "r²SCAN": {"moments_and_shares": "within VASP's atomic spheres", "nearest_atoms_of_the_replaced_atom_Å": {"O": [2.5, 2.5, 2.5, 2.88, 2.89, 2.89, 2.91, 2.91, 2.91]}, "by_charge": {"+1": {"is_settled": false, "nearest_atoms_Å": {"O": [2.78, 2.81, 2.81, 2.82, 2.83, 2.85, 2.86, 2.9, 2.92, 2.99, 3.0, 3.01]}, "guest_off_its_site_Å": 0.3, "largest_move_of_a_host_atom_Å": 0.23, "percent_of_the_trapped_carrier_on_the_guest": 0}, "0": {"is_settled": false, "no_atom_moved_in_this_functional": true, "nearest_atoms_Å": {"O": [2.79, 2.8, 2.8, 2.83, 2.85, 2.85, 2.86, 2.87, 2.88, 3.01, 3.02, 3.04]}, "guest_off_its_site_Å": 0.28, "largest_move_of_a_host_atom_Å": 0.09, "the_cell's_moment_μB": 0, "highest_filled_orbital": {"eV": -0.28, "percent_on_the_guest": 0}, "lowest_empty_orbital": {"eV": 3.06, "percent_on_the_guest": 0}}}}, "HSE06": {"moments_and_shares": "Hirshfeld's and Voronoi's, in our DFT code", "nearest_atoms_of_the_replaced_atom_Å": {"O": [2.47, 2.47, 2.48, 2.89, 2.9, 2.9, 2.92, 2.92, 2.93]}, "by_charge": {"+4": {"is_settled": false, "nearest_atoms_Å": {"O": [2.7, 2.76, 2.77, 2.78, 2.78, 2.81, 2.81, 2.9, 2.95, 2.98, 3.01, 3.09]}, "guest_off_its_site_Å": 0.34, "largest_move_of_a_host_atom_Å": 1.69, "the_cell's_moment_μB": 0, "highest_filled_orbital": {"eV": -0.24, "percent_on_the_guest": 0}, "lowest_empty_orbital": {"eV": 2.12, "percent_on_the_guest": 0}}, "0": {"is_settled": false, "nearest_atoms_Å": {"O": [2.77, 2.77, 2.77, 2.84, 2.85, 2.86, 2.86, 2.86, 2.87, 3.06, 3.06, 3.07]}, "guest_off_its_site_Å": 0.29, "largest_move_of_a_host_atom_Å": 0.09, "the_cell's_moment_μB": 0, "highest_filled_orbital": {"eV": -0.3, "percent_on_the_guest": 0}, "lowest_empty_orbital": {"eV": 4.03, "percent_on_the_guest": 0}}}}, "DD-RSH-CAM": {"moments_and_shares": "Hirshfeld's and Voronoi's, in our DFT code", "nearest_atoms_of_the_replaced_atom_Å": {"O": [2.44, 2.45, 2.45, 2.89, 2.9, 2.9, 2.92, 2.92, 2.93]}, "by_charge": {"+4": {"is_settled": false, "nearest_atoms_Å": {"O": [2.69, 2.76, 2.76, 2.8, 2.8, 2.82, 2.84, 2.88, 2.93, 2.98, 3.0, 3.09]}, "guest_off_its_site_Å": 0.37, "largest_move_of_a_host_atom_Å": 1.71, "the_cell's_moment_μB": 0, "highest_filled_orbital": {"eV": -0.24, "percent_on_the_guest": 0}, "lowest_empty_orbital": {"eV": 2.75, "percent_on_the_guest": 0}}, "0": {"is_settled": false, "nearest_atoms_Å": {"O": [2.77, 2.77, 2.77, 2.84, 2.85, 2.85, 2.85, 2.86, 2.86, 3.06, 3.07, 3.07]}, "guest_off_its_site_Å": 0.31, "largest_move_of_a_host_atom_Å": 0.09, "the_cell's_moment_μB": 0, "highest_filled_orbital": {"eV": -0.27, "percent_on_the_guest": 0}, "lowest_empty_orbital": {"eV": 4.7, "percent_on_the_guest": 0}}}}}, "structure": {"host": {"relaxed_in": "r²SCAN", "relaxed_by": "our DFT code", "cell": {"a": 5.734, "c": 14.243}, "sites": [["Pb", "3a", 0, 0, 0], ["Pb", "3a", 0, 0, 0.4975], ["Zr", "3a", 0, 0, 0.7297], ["Ti", "3a", 0, 0, 0.2297], ["O", "9b", 0.1667, 0.8333, 0.2936], ["O", "9b", 0.1768, 0.8232, 0.7988]], "starting_structure": "a calculated one from the Materials Project"}, "defect_in_r²SCAN": {"supercell_vectors_Å": [[5.734, -6.621, -4.748], [-2.867, 8.276, -4.748], [5.734, 6.621, 4.748]], "the_16_nearest_atoms_from_the_guest_by_charge_Å": {"+1, not settled": [["O", -0.11, -1.71, 2.19], ["O", 1.46, 0.83, 2.25], ["O", -2.81, 0.02, -0.06], ["O", 1.29, -2.5, -0.14], ["O", -1.48, 0.89, 2.24], ["O", 1.49, 2.43, -0.08], ["O", 2.85, 0.1, -0.13], ["O", -1.54, 2.45, -0.12], ["O", -1.46, -2.53, -0.02], ["O", -0.01, 1.63, -2.5], ["O", -1.41, -0.84, -2.51], ["O", 1.4, -0.82, -2.54], ["Ti", 0.0, 0.01, -3.51], ["Ti", -2.85, 1.64, 1.23], ["Ti", 2.84, 1.65, 1.25], ["Zr", 2.89, -1.67, -1.13]], "0, not settled": [["O", -0.01, -1.69, 2.22], ["O", -1.48, 0.86, 2.21], ["O", 1.47, 0.86, 2.22], ["O", 1.34, -2.49, -0.14], ["O", 2.84, 0.11, -0.15], ["O", -1.36, -2.5, -0.14], ["O", -2.85, 0.11, -0.15], ["O", 1.5, 2.44, -0.14], ["O", -1.51, 2.45, -0.14], ["O", 1.41, -0.8, -2.54], ["O", -1.41, -0.8, -2.54], ["O", -0.01, 1.66, -2.55], ["Ti", 0.0, -3.29, 1.23], ["Ti", 2.85, 1.66, 1.22], ["Ti", -2.85, 1.66, 1.22], ["Zr", -2.9, -1.66, -1.16]]}}}, "notes": {"on all the methods": ["Charges from +4 to −2 were calculated, in a supercell of 60 atoms whose images lie 10.0 Å apart. There, at one mean-value k-point, away from Γ, VASP relaxed 65 defect structures with PBEsol, and then, with r²SCAN, the best at each charge that the defect held. A relaxation stops, often at its first step in the second functional, once it is predicted to gain under 4 meV more in the first or 8 meV in the second (16 after its first step), and that gain is counted. One that runs out of steps may have up to 50 meV left. The size correction (after Kumagai and Oba) uses a static permittivity of 30 to 177 by axis. Each of two sites of Pb had its own search through the charges. The numbers here are for the site Pb2, on which the defect costs least in PBEsol at a charge of 0.", "At a charge of +4 at least one starting structure didn't settle, or moved atoms too far out for this cell, and is left out.", "The levels on the other site are only for information, and are from r²SCAN's energies, counted from HSE06's valence-band top. On Pb1 it costs 0.04 eV more in mid-gap, and has (+2/+1) at 0.06 eV; (+1/0) at 0.07 eV.", "An electron that might trap itself beside it wasn't sought.", "Only the nearest neighbours are listed, so longer bonds may be left out.", "An element's sites are numbered in the order in which the structure lists them.", "Every value leaves out spin–orbit coupling, which in r²SCAN narrows the host's gap by 0.03 eV (1%).", "The host was relaxed with its symmetry kept. On a coarser k-mesh that both codes took, VASP's gap with the supercell's PAW files differs from our DFT code's in HSE06 by −0.056 eV (−1.4%), and in DD-RSH-CAM by +0.013 eV (+0.3%). The conduction-band bottom is set by our DFT code's gap, so depths below it from VASP's cells would change by as much against VASP's own.", "DD-RSH-CAM's share of exact exchange comes from the electronic permittivity in r²SCAN, and wasn't made self-consistent. Fitted to the screening in the random-phase approximation on r²SCAN's bands, its inverse range is 1.40 Å⁻¹.", "The search can miss a lower structure. In the quickest 59 settled defects of a random sample, twelve further random starting structures at each charge that they held lowered the least energy at some Fermi level by over 0.1 eV in 8, in r²SCAN's first supercell, and by up to 1.3 eV (26% of that gap). This record's search had no such random structures.", "To scale any error here, 0.1 eV is 2.6% of this crystal's gap in HSE06. The tests and other runs of ours that the methods' notes cite mostly used earlier builds of the programs."], "on r²SCAN": ["The band edges are HSE06's, by our DFT code, 3.9 eV apart, with the top placed by VASP. Aligned by the mean electrostatic potential, HSE06's valence-band top lies 0.43 eV below r²SCAN's, and its conduction-band bottom 0.46 eV above r²SCAN's, whose gap is 2.99 eV with the supercell's settings. Unless it is said below, a deep level stays put while those edges move, so its depth changes by that edge's shift.", "The defect's levels aren't settled, since at a charge of +4 a rearrangement reached the far half of the cell. Started from the same rearrangement, the perfect supercell gains nothing that matters in PBEsol, so the rearrangement is the defect's own, and reaches too far for this cell.", "The study goes on without counting those runs of the defect, so none of the numbers below is settled. As the Fermi level rises through the gap, the defect's charge goes from +1 to 0. (+1/0) lies 0.01 eV above the valence-band top and 3.87 eV below the conduction-band bottom: its hole traps itself on a single O (one with 1 Ba, 1 Pb, 1 Ti and 1 Zr neighbours). That comes from the closed shell's own orbital, counted from the band edge, which avoids the self-interaction that spreads such a carrier. This level moves with that edge, so HSE06's shift is no part of its depth. This study doesn't try the perfect crystal, which may trap a hole as deeply by itself.", "At a charge of 0, it has 12 O at 2.79 to 3.04 Å, where Pb had 9 O at 2.48 to 2.90 Å, and lies 0.3 Å off the site. At a charge of +1 the defect has the trapped hole. 60% of its orbital is on one O, with 15% in all on two more O nearby. The first O's bond to Zr, of 2.03 Å, lengthens by 0.12 Å, its bond to Ti, of 2.08 Å, lengthens by 0.05 Å, its bond to Pb, of 2.49 Å, lengthens by 0.33 Å, and its bond to Ba, of 2.85 Å, lengthens by 0.07 Å. The O moves 0.21 Å relative to those neighbours.", "Formation energy, not settled: −0.03 eV with the Fermi level in mid-gap (−0.03 eV at the valence-band top and −0.03 eV at the conduction-band bottom), under the conditions of growth that favour the defect most, with chemical potentials, counted from the elements at 0 K, of −5.70 eV for Ba and −1.39 eV for Pb, in equilibrium with solid PbTiO₃ from the Materials Project and solid BaTiO₃ from the Materials Project. Where the energy is below zero, the defect would form until it had moved the Fermi level. These energies put the crystal 31 meV per atom above its competing phases of other formulas, so it is taken as level with them, which narrows the chemical potentials' range or fixes them.", "These further numbers aren't settled. A state at a charge of +4 isn't counted, since a rearrangement reached the far half of the cell. If it is counted, then by r²SCAN's own states, at +4, +3, +2 and 0, without the trapped one, (+4/0) lies 0.36 eV above the valence-band top. The distortion that traps the hole costs 0.89 eV, so that its light would peak at 2.98 eV.", "The chemical potentials rest on energies at 0 K in r²SCAN, by our DFT code, of the elements, the host and any competing phases, each relaxed within its symmetry and searched for lower magnetic states in small cells. Those phases were picked from lists of known and predicted crystals by earlier calculations and learned potentials' estimates, so one may have been missed. Unmeasured cells that seem to be only the host with a little of the guest weren't counted.", "The formation energy depends only on the difference between the two chemical potentials, and other pairs may give the same."], "on HSE06": ["The defect's levels aren't settled, since at a charge of +4 a rearrangement reached the far half of the cell. Started from the same rearrangement, the perfect supercell gains nothing that matters in PBEsol, so the rearrangement is the defect's own, and reaches too far for this cell. The study goes on without counting those runs of the defect, so none of the numbers below is settled.", "Our DFT code then relaxed the perfect cell and six of the defect's structures in HSE06, on the same lattice. The perfect cell's atoms moved by up to 0.04 Å, which gained 0.07 eV, and the defect's structures were given the same moves beforehand. The valence-band top and the gap of 3.92 eV are HSE06's by our DFT code for the crystal's own cell, whose atoms were relaxed likewise, but on a k-mesh and with its symmetry kept. That widened the gap by 0.04 eV.", "At each structure's end our DFT code searched for a lower electronic state, with the net spin free. The atoms were held in that search, so it can miss a state that is lower only once they have moved. For the states that count it found none more than 0.03 eV lower.", "As the Fermi level rises through the gap, the defect's charge goes from +4 to 0. (+4/0) lies 0.33 eV above the valence-band top and 3.59 eV below the conduction-band bottom. It takes more than one electron at once (negative U), and there the charge +3 lies 0.40 eV higher, +2 lies 0.39 eV higher and +1 lies 0.55 eV higher.", "Counting from the valence-band top, the study from r²SCAN's energies, in HSE06's gap of 3.88 eV on r²SCAN's structure, has (+1/0) at 0.01 eV. That study's energy at a charge of +1 isn't plain r²SCAN's, whose self-interaction tends to spread a carrier. The trapped hole's energy is taken from its orbital, as calculated in the same structure without that carrier.", "At a charge of 0, it has 12 O at 2.77 to 3.07 Å, where Pb had 9 O at 2.44 to 2.92 Å, and lies 0.3 Å off the site. At a charge of +4, it has 12 O at 2.70 to 3.09 Å, where Pb had 9 O at 2.44 to 2.92 Å, and lies 0.3 Å off the site, and one O atom has moved 1.7 Å off its site, and two O have formed a bond of 1.44 Å.", "The defect's own relaxation in HSE06 gained 0.12 eV at +4, 0.18 eV at +3, 0.06 eV at +2, 0.04 eV at +1 and 0.01 eV at 0.", "At a charge of +4 the defect can capture an electron from the conduction-band bottom, which frees 3.20 eV. Its luminescence isn't settled, since its levels aren't, so these numbers are only for information. The atoms then move, by 8.9 amu^½ Å in mass-weighted distance, and give 1.34 eV to phonons, so the emission peaks at 1.86 eV. Of that relaxation, 0.02 eV is the correction for the cell's size, mostly for the ions' polarisation beyond it. The motion and its forces are only those within the cell. By the forces that set off that motion, the phonons' mean energy is 46 meV, and so the Huang–Rhys factor is 29. That makes the band 0.58 eV wide at half its height in the cold, and 0.69 eV at 300 K. The two states' parabolas cross 0.65 eV up, which is the classical barrier to capture without light. Any error in HSE06's gap passes into these energies. This capture is at the level (+4/+3), 0.72 eV above the valence-band top and 3.20 eV below the conduction-band bottom. That isn't among the levels above, since the state at a charge of +3 misses being stable by 0.40 eV where it comes nearest. In that state, with one unpaired electron and 79% of the atoms' spin on two O, it has 12 O at 2.62 to 3.02 Å, where Pb had 9 O at 2.44 to 2.92 Å, and lies 0.4 Å off the site, and one O atom has moved 1.7 Å off its site, and two O have formed a bond of 1.32 Å.", "These further numbers aren't settled. Another state at a charge of +4 isn't counted, since a rearrangement reached the far half of the cell before the hybrid's own relaxation. If it is counted, then by HSE06's own states, at +4, +3, +2, +1 and 0, (+4/0) lies 0.39 eV above the valence-band top.", "This Ba has no valence electron left to give once the defect's charge is 0, so at +4 the further holes are on the host's atoms."], "on DD-RSH-CAM": ["The defect's levels aren't settled, since at a charge of +4 a rearrangement reached the far half of the cell. Started from the same rearrangement, the perfect supercell gains nothing that matters in PBEsol, so the rearrangement is the defect's own, and reaches too far for this cell. The study goes on without counting those runs of the defect, so none of the numbers below is settled.", "Our DFT code then relaxed the perfect cell and six of the defect's structures in DD-RSH-CAM, on the same lattice. The perfect cell's atoms moved by up to 0.06 Å, which gained 0.17 eV, and the defect's structures were given the same moves beforehand. The valence-band top and the gap of 4.42 eV are DD-RSH-CAM's by our DFT code for the crystal's own cell, whose atoms were relaxed likewise, but on a k-mesh and with its symmetry kept. That widened the gap by 0.05 eV. DD-RSH-CAM's share of exact exchange falls from 100% at short range to 16% at long range, which is the inverse of the crystal's electronic permittivity, and is half way between at 0.3 Å. Where a band edge is made of d levels whose shell isn't full, DD-RSH-CAM's gap can be far too wide: by 1 to 3 eV in the monoxides from MnO to NiO (Liu et al., 2020, J. Phys.: Condens. Matter 32, 015502). In our tests it is 0.7 eV too wide in TiO₂, whose shell is empty, and in LiCoO₂, whose cobalt has no moment, it is 6.5 eV where HSE06 gives 4.2.", "At each structure's end our DFT code searched for a lower electronic state, with the net spin free. The atoms were held in that search, so it can miss a state that is lower only once they have moved. For the states that count it found none more than 0.03 eV lower.", "As the Fermi level rises through the gap, the defect's charge goes from +4 to 0. (+4/0) lies 0.58 eV above the valence-band top and 3.84 eV below the conduction-band bottom. It takes more than one electron at once (negative U), and there the charge +3 lies 0.18 eV higher, +2 lies 0.27 eV higher and +1 lies 0.30 eV higher.", "Counting from the valence-band top, the study from r²SCAN's energies, in HSE06's gap of 3.9 eV, has (+1/0) at 0.01 eV. That puts (+1/0) 3.87 eV below HSE06's conduction-band bottom. That study's energy at a charge of +1 isn't plain r²SCAN's, whose self-interaction tends to spread a carrier. The trapped hole's energy is taken from its orbital, as calculated in the same structure without that carrier.", "At a charge of 0, it has 12 O at 2.77 to 3.07 Å, where Pb had 9 O at 2.42 to 2.92 Å, and lies 0.3 Å off the site. At a charge of +4, it has 12 O at 2.69 to 3.09 Å, where Pb had 9 O at 2.42 to 2.92 Å, and lies 0.4 Å off the site, and one O atom has moved 1.7 Å off its site, and two O have formed a bond of 1.42 Å.", "The defect's own relaxation in DD-RSH-CAM gained 0.28 eV at +4, 0.45 eV at +3, 0.15 eV at +2, 0.11 eV at +1 and 0.02 eV at 0.", "At a charge of +4 the defect can capture an electron from the conduction-band bottom, which frees 3.66 eV. Its luminescence isn't settled, since its levels aren't, so these numbers are only for information. The atoms then move, by 9.7 amu^½ Å in mass-weighted distance, and give 1.71 eV to phonons, so the emission peaks at 1.95 eV. Of that relaxation, 0.03 eV is the correction for the cell's size, mostly for the ions' polarisation beyond it. The motion and its forces are only those within the cell. By the forces that set off that motion, the phonons' mean energy is 44 meV, and so the Huang–Rhys factor is 38. That makes the band 0.65 eV wide at half its height in the cold, and 0.78 eV at 300 K. The two states' parabolas cross 0.56 eV up, which is the classical barrier to capture without light. Any error in DD-RSH-CAM's gap passes into these energies. This capture is at the level (+4/+3), 0.76 eV above the valence-band top and 3.66 eV below the conduction-band bottom. That isn't among the levels above, since the state at a charge of +3 misses being stable by 0.18 eV where it comes nearest. In that state, with one unpaired electron and 87% of the atoms' spin on two O, it has 12 O at 2.63 to 3.06 Å, where Pb had 9 O at 2.42 to 2.92 Å, and lies 0.4 Å off the site, and one O atom has moved 1.8 Å off its site, and two O have formed a bond of 1.30 Å.", "These further numbers aren't settled. Another state at a charge of +4 isn't counted, since a rearrangement reached the far half of the cell before the hybrid's own relaxation. If it is counted, then by DD-RSH-CAM's own states, at +4, +3, +2, +1 and 0, (+4/0) lies 0.64 eV above the valence-band top.", "This Ba has no valence electron left to give once the defect's charge is 0, so at +4 the further holes are on the host's atoms."]}, "run_times": ["HSE06 single point, with a search for lower states, in our DFT code, 2 runs (60 atoms): 232 to 508 s each on 8 vCPUs (AMD EPYC, Intel Xeon).", "HSE06 relaxation, with a search for lower states, in our DFT code, 8 runs (60 atoms): 218 to 2,830 s each on 8 vCPUs (AMD EPYC, Intel Xeon).", "HSE06 band edges of the host in our DFT code (10 atoms): 26 s on 16 vCPUs (AMD EPYC).", "HSE06 relaxation of the host's own cell in our DFT code (10 atoms): 149 s on 8 vCPUs (Intel Xeon).", "HSE06 band edges of the host in our DFT code (10 atoms): 80 s on 8 vCPUs (Intel Xeon).", "DD-RSH-CAM single point, with a search for lower states, in our DFT code, 2 runs (60 atoms): 562 to 717 s each on 8 vCPUs (AMD EPYC, Intel Xeon).", "DD-RSH-CAM relaxation, with a search for lower states, in our DFT code, 8 runs (60 atoms): 348 to 4,051 s each on 8 vCPUs (AMD EPYC, Intel Xeon).", "DD-RSH-CAM band edges of the host in our DFT code (10 atoms): 46 s on 16 vCPUs (AMD EPYC).", "DD-RSH-CAM relaxation of the host's own cell in our DFT code (10 atoms): 126 s on 8 vCPUs (AMD EPYC).", "DD-RSH-CAM band edges of the host in our DFT code (10 atoms): 94 s on 8 vCPUs (AMD EPYC)."]}